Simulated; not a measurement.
{"material": "amorphous SiO₂/largely crystalline HfO₂ with an oxide layer of 75% Ge and 25% Ca", "family": "dipole layers between amorphous silica and largely crystalline hafnia", "design": {"dopant": "Ge", "codopant": "Ca", "share": 25}, "added_cations_1e14_per_cm2": {"Ca": 1.81, "Ge": 5.44}, "method": "Learned potentials made this structure. NEP89 quenched the two films, and PET-MAD relaxed them, and then, with every mass set to 25 u, melted the middle of the stack at 5000 K, held it at 3200 K for 4.5 ps, cooled it to 1400 K in 9 ps and then to 100 K, and relaxed it. r²SCAN at 500 eV (PAW, Γ point, dipole correction) then relaxed it for up to 12 steps, towards 0.12 eV/Å. Atoms tagged 0 stayed where the potentials put them, and those tagged 2 moved as one body. The undoped stacks' and crystalline oxides' values were calculated beforehand in the DFT code, with the same PAW files. A threshold shift is the vacuum step of a blank, which is the same stack with a layer of HfO₂, less this stack's.", "check_against_measurements": "This method missed its check: for six elements, differences between mean shifts were 0.32 V off, where 0.25 was allowed and predicting no change gives 0.44. That supports a large change's direction, and not its size. The other quantities are unchecked. No measured shift was compared for Ca. No measured shift was compared for Ge.", "limits": "There is no silicon channel, gate metal or fixed charge, and the layer was put at the interface by hand. The potentials have no explicit long-range electrostatics. PET-MAD's energies favour large dipoles more than r²SCAN's do, so it probably exaggerates differences between layers. The slab's free faces can set its gap. The melt's height is fixed by an assumed volume for each oxide, which the added thickness mostly repeats.", "note": "This is one small glass. Its step scatters from glass to glass by 0.6 to 1.2 V, depending on the layer, so only the mean of many is a prediction. A state's shares are as the DFT code divides it among the atoms, and another division would give other shares.", "zero_of_the_shifts": "The blank only adds HfO₂ to HfO₂, which should shift nothing, yet its vacuum step lies 0.26 ± 0.05 V from that of the stack with no layer, for an unknown cause. So the zero of these shifts is unsure by about that much, and those from the blank were mostly more negative than the measured ones. This layer's mean shift is negative from the blank and positive from the stack with no layer, so the calculation doesn't show which way it moves a threshold.", "threshold_shift_of_all_cells_V": {"mean": -0.26, "standard_error": 0.087, "cells": 128, "mean_from_the_stack_with_no_layer": 0.005}, "r2SCAN": {"vacuum_step_hafnia_less_silica_eV": -0.928, "slab_gap_eV": 3.774, "highest_filled_state_shares": {"Si": 0.04, "O": 0.94, "Hf": 0.0, "Ge": 0.01, "Ca": 0.01}, "lowest_empty_state_shares": {"Si": 0.04, "O": 0.58, "Hf": 0.14, "Ge": 0.22, "Ca": 0.02}, "threshold_shift_V": -0.904, "largest_force_left_eV_per_angstrom": 0.108, "dopants": {"Ca": {"effective_coordination_number": 5.25, "oxygen_bond_angstrom": 2.308, "share_of_its_oxygens_on_Si": 0.1, "share_of_its_oxygens_on_Hf": 0.7}, "Ge": {"effective_coordination_number": 4.28, "oxygen_bond_angstrom": 1.78, "share_of_its_oxygens_on_Si": 0.38, "share_of_its_oxygens_on_Hf": 0.43}}, "Si_O_Si_bridges": 43, "oxygens_on_one_Si": 10, "O_O_bonds": 0}, "structure_from_the_learned_potentials": {"cell_angstrom": [10.5, 10.5, 29.0], "elements": "Si O O O O Si O Si O O O O O O O O Si O O O O Si Si O Si Si Si Si O O O O O O O O O Si O O O Si Si O O O Si O Si Si Si Si O O Si O O O O O O O Si Si O O Si Si O Si O O Hf O O O Hf O O Hf O Hf Hf Hf O O O Hf Hf Hf O O O O O O O O O O O Hf O Hf Hf O O O Hf Hf O Hf O Hf O O O O O Hf Hf O O O O O Hf O O O O Hf Hf O Hf O O O O O O O Hf Hf O O O Ge Ge Ca O O Ge Ca O Ge O O O Ge O O O O O Ge", "tags": "1111100110011010000000000111011101111111110010011001101101101011000000012121111111212112121212121221222211211111112122222122211122122111222212221111111111111111111111", "positions_angstrom": [[1.397, 9.17, 11.346], [3.875, 5.686, 11.192], [8.656, 7.434, 13.141], [2.531, 8.007, 11.094], [4.208, 0.074, 10.481], [8.188, 0.898, 6.853], [1.486, 5.811, 5.204], [4.758, 0.815, 11.808], [1.482, 5.82, 12.251], [5.612, 6.841, 7.201], [10.018, 4.666, 8.463], [8.261, 3.628, 10.251], [3.56, 5.852, 16.033], [2.063, 1.444, 7.824], [8.459, 8.884, 10.623], [3.98, 1.221, 5.876], [5.26, 0.381, 6.446], [0.76, 6.857, 7.52], [5.217, 0.581, 8.047], [10.128, 4.132, 5.957], [8.543, 2.496, 7.18], [6.962, 6.324, 7.999], [1.515, 7.2, 6.113], [6.756, 0.891, 6.041], [4.861, 9.972, 9.155], [2.424, 6.379, 11.045], [9.561, 2.672, 10.635], [7.537, 1.807, 12.716], [9.312, 0.175, 5.879], [6.342, 4.826, 11.747], [7.962, 2.928, 16.084], [4.218, 4.096, 13.338], [3.102, 7.544, 6.327], [0.096, 8.19, 11.544], [6.246, 1.522, 11.779], [3.599, 1.948, 11.855], [6.238, 9.398, 9.733], [0.592, 4.545, 12.643], [1.368, 10.218, 10.064], [10.356, 1.752, 9.484], [6.602, 5.524, 9.34], [7.172, 3.896, 15.018], [1.259, 4.335, 5.918], [4.125, 8.691, 8.462], [1.678, 5.829, 9.711], [7.865, 5.227, 7.134], [2.407, 1.551, 6.194], [8.618, 6.208, 10.927], [8.987, 6.273, 14.252], [0.943, 5.465, 8.341], [9.067, 4.085, 7.212], [7.712, 9.137, 9.191], [7.399, 3.176, 13.579], [0.387, 9.993, 7.743], [9.062, 7.672, 11.544], [8.891, 1.722, 11.828], [1.448, 0.438, 5.498], [7.591, 0.687, 13.998], [5.184, 6.56, 13.376], [7.754, 7.709, 8.432], [0.1, 3.696, 11.349], [8.077, 10.421, 8.198], [7.478, 5.04, 10.614], [4.914, 5.345, 12.425], [0.643, 8.482, 5.561], [5.111, 9.277, 6.122], [0.287, 9.986, 6.12], [4.492, 8.036, 7.005], [2.027, 2.975, 5.46], [0.948, 0.635, 8.744], [1.867, 4.512, 7.421], [9.899, 5.098, 13.599], [8.547, 9.722, 22.257], [2.86, 1.344, 14.293], [4.666, 9.715, 23.744], [6.129, 2.685, 19.831], [10.273, 1.031, 19.619], [6.178, 6.224, 20.042], [1.296, 1.04, 18.155], [2.36, 9.757, 18.35], [3.854, 0.907, 17.925], [4.863, 7.877, 19.634], [0.712, 0.961, 23.354], [9.02, 1.136, 15.863], [7.432, 0.973, 21.974], [8.852, 6.265, 20.207], [8.928, 4.555, 18.271], [5.963, 0.968, 23.368], [7.618, 6.162, 18.626], [3.304, 6.206, 22.263], [3.08, 2.834, 16.297], [1.857, 9.708, 23.782], [6.266, 9.074, 15.481], [4.666, 6.21, 23.745], [0.872, 9.682, 19.804], [1.858, 6.206, 23.782], [1.202, 4.298, 18.103], [7.111, 6.222, 23.796], [1.861, 2.707, 23.781], [3.582, 8.161, 18.11], [4.716, 4.466, 21.78], [0.714, 7.959, 23.359], [4.712, 0.963, 21.782], [0.713, 4.459, 23.358], [2.318, 2.748, 18.541], [6.751, 0.893, 18.098], [4.669, 2.718, 23.737], [6.072, 9.605, 19.784], [7.663, 2.824, 18.412], [10.229, 7.982, 19.655], [6.336, 7.749, 18.017], [5.107, 0.916, 19.63], [3.665, 6.169, 20.079], [10.377, 4.546, 19.65], [9.959, 0.973, 21.77], [3.606, 2.652, 20.118], [9.963, 7.967, 21.775], [4.716, 7.958, 21.785], [9.916, 9.722, 23.728], [5.963, 4.468, 23.37], [8.549, 6.222, 22.263], [5.674, 4.055, 15.591], [7.434, 7.97, 21.977], [7.112, 2.72, 23.79], [7.109, 9.72, 23.787], [0.549, 8.961, 14.834], [5.064, 4.503, 19.745], [8.786, 9.81, 19.876], [2.185, 0.958, 21.966], [9.918, 6.217, 23.736], [8.806, 2.627, 20.095], [8.547, 2.723, 22.259], [3.302, 9.709, 22.265], [3.558, 9.833, 20.074], [7.483, 9.47, 18.291], [0.175, 1.12, 14.911], [9.961, 4.47, 21.774], [2.19, 7.957, 21.973], [7.434, 4.475, 21.979], [2.186, 4.458, 21.968], [0.87, 2.713, 20.03], [9.92, 2.718, 23.73], [5.965, 7.966, 23.372], [3.302, 2.71, 22.26], [9.291, 1.526, 17.813], [0.832, 8.329, 17.6], [5.298, 1.206, 15.458], [3.648, 1.141, 16.025], [10.164, 8.442, 16.255], [5.444, 7.029, 15.414], [8.868, 7.793, 18.137], [7.67, 5.462, 14.868], [5.98, 10.389, 14.482], [2.338, 6.268, 17.987], [8.888, 9.717, 16.497], [3.043, 2.807, 13.248], [0.826, 6.356, 19.688], [4.942, 10.272, 13.061], [6.457, 4.538, 18.142], [1.459, 10.445, 14.442], [1.472, 3.482, 13.495], [1.659, 10.064, 12.7], [3.894, 4.236, 18.121], [9.584, 6.913, 15.621], [2.567, 10.211, 16.01], [4.128, 4.292, 16.351]]}, "structure_after_r2SCAN": {"cell_angstrom": [10.5, 10.5, 29.0], "elements": "Si O O O O Si O Si O O O O O O O O Si O O O O Si Si O Si Si Si Si O O O O O O O O O Si O O O Si Si O O O Si O Si Si Si Si O O Si O O O O O O O Si Si O O Si Si O Si O O Hf O O O Hf O O Hf O Hf Hf Hf O O O Hf Hf Hf O O O O O O O O O O O Hf O Hf Hf O O O Hf Hf O Hf O Hf O O O O O Hf Hf O O O O O Hf O O O O Hf Hf O Hf O O O O O O O Hf Hf O O O Ge Ge Ca O O Ge Ca O Ge O O O Ge O O O O O Ge", "tags": "1111100110011010000000000111011101111111110010011001101101101011000000012121111111212112121212121221222211211111112122222122211122122111222212221111111111111111111111", "positions_angstrom": [[1.537, 9.144, 11.207], [4.03, 5.748, 11.129], [8.834, 7.448, 13.004], [2.677, 8.016, 10.917], [4.232, 0.101, 10.476], [8.188, 0.898, 6.853], [1.486, 5.811, 5.204], [5.02, 0.848, 11.678], [1.65, 5.869, 12.176], [5.612, 6.841, 7.201], [10.018, 4.666, 8.463], [8.304, 3.664, 10.262], [3.617, 5.935, 15.617], [2.063, 1.444, 7.824], [8.521, 8.932, 10.578], [3.98, 1.221, 5.876], [5.26, 0.381, 6.446], [0.76, 6.857, 7.52], [5.217, 0.581, 8.047], [10.128, 4.132, 5.957], [8.543, 2.496, 7.18], [6.962, 6.324, 7.999], [1.515, 7.2, 6.113], [6.756, 0.891, 6.041], [4.861, 9.972, 9.155], [2.566, 6.399, 10.945], [9.686, 2.767, 10.494], [7.778, 1.808, 12.476], [9.312, 0.175, 5.879], [6.462, 5.004, 11.792], [8.232, 2.943, 15.721], [4.255, 4.297, 13.36], [3.102, 7.544, 6.327], [0.225, 8.183, 11.351], [6.567, 1.393, 11.492], [4.12, 2.204, 11.706], [6.24, 9.383, 9.727], [0.764, 4.553, 12.413], [1.446, 10.251, 10.004], [10.382, 1.788, 9.354], [6.617, 5.517, 9.337], [7.372, 3.914, 14.726], [1.259, 4.335, 5.918], [4.125, 8.691, 8.462], [1.781, 5.817, 9.652], [7.865, 5.227, 7.134], [2.407, 1.551, 6.194], [8.72, 6.251, 10.786], [9.202, 6.23, 14.036], [0.943, 5.465, 8.341], [9.067, 4.085, 7.212], [7.716, 9.143, 9.179], [7.519, 3.183, 13.277], [0.387, 9.993, 7.743], [9.184, 7.7, 11.418], [9.191, 1.77, 11.706], [1.448, 0.438, 5.498], [7.908, 0.703, 13.749], [5.248, 6.764, 13.363], [7.754, 7.709, 8.432], [0.277, 3.819, 11.05], [8.077, 10.421, 8.198], [7.547, 5.1, 10.599], [5.024, 5.532, 12.428], [0.643, 8.482, 5.561], [5.111, 9.277, 6.122], [0.287, 9.986, 6.12], [4.492, 8.036, 7.005], [2.027, 2.975, 5.46], [0.948, 0.635, 8.744], [1.867, 4.512, 7.421], [10.019, 5.016, 13.326], [8.905, 9.794, 21.778], [3.13, 1.346, 13.953], [5.024, 9.788, 23.264], [6.48, 2.746, 19.398], [10.637, 1.076, 19.17], [6.51, 6.283, 19.554], [1.655, 1.075, 17.705], [2.701, 9.801, 17.936], [4.189, 1.002, 17.489], [5.228, 7.924, 19.167], [1.07, 1.033, 22.875], [9.361, 1.193, 15.497], [7.79, 1.046, 21.495], [9.158, 6.373, 19.707], [9.273, 4.613, 17.793], [6.322, 1.04, 22.889], [7.95, 6.205, 18.126], [3.662, 6.278, 21.784], [3.269, 2.91, 15.859], [2.216, 9.78, 23.302], [6.56, 9.336, 15.465], [5.025, 6.282, 23.266], [1.234, 9.748, 19.411], [2.217, 6.278, 23.303], [1.52, 4.37, 17.662], [7.47, 6.294, 23.316], [2.22, 2.779, 23.302], [3.982, 8.22, 17.576], [5.075, 4.538, 21.301], [1.073, 8.031, 22.88], [5.071, 1.036, 21.303], [1.072, 4.531, 22.878], [2.648, 2.825, 18.085], [7.083, 0.972, 17.652], [5.028, 2.79, 23.258], [6.412, 9.659, 19.29], [8.002, 2.886, 17.985], [10.568, 8.054, 19.202], [6.666, 7.773, 17.54], [5.472, 0.99, 19.166], [3.997, 6.25, 19.602], [10.699, 4.589, 19.184], [10.318, 1.045, 21.291], [3.964, 2.734, 19.641], [10.322, 8.039, 21.296], [5.075, 8.03, 21.306], [10.275, 9.794, 23.249], [6.321, 4.54, 22.891], [8.908, 6.294, 21.784], [5.904, 4.04, 15.325], [7.793, 8.042, 21.498], [7.47, 2.792, 23.311], [7.467, 9.792, 23.308], [0.866, 8.891, 14.616], [5.386, 4.553, 19.25], [9.129, 9.85, 19.347], [2.544, 1.031, 21.487], [10.276, 6.289, 23.257], [9.174, 2.722, 19.645], [8.906, 2.795, 21.78], [3.661, 9.782, 21.785], [3.917, 9.87, 19.602], [7.761, 9.533, 17.752], [0.531, 1.115, 14.609], [10.319, 4.542, 21.295], [2.548, 8.029, 21.494], [7.792, 4.547, 21.5], [2.544, 4.53, 21.489], [1.224, 2.768, 19.571], [10.278, 2.79, 23.251], [6.323, 8.038, 22.893], [3.66, 2.782, 21.78], [9.648, 1.597, 17.41], [1.192, 8.364, 17.274], [5.574, 1.414, 15.079], [3.931, 1.236, 15.643], [10.403, 8.378, 16.003], [5.145, 7.575, 15.388], [9.249, 7.849, 17.582], [7.897, 5.454, 14.642], [6.302, 10.524, 14.297], [2.631, 6.325, 17.631], [9.223, 9.79, 16.077], [3.262, 2.874, 13.046], [1.134, 6.409, 19.299], [5.23, 10.282, 12.915], [6.806, 4.579, 17.722], [1.741, 10.375, 14.221], [1.626, 3.405, 13.153], [1.91, 10.032, 12.506], [4.206, 4.322, 17.624], [9.955, 6.815, 15.329], [2.977, 10.183, 15.641], [4.294, 4.402, 15.808]]}, "run_times": ["melt and quench of 2 cells with the learned potential PET-MAD, 64 runs (166 atoms): 2,285 to 4,811 s each on 4 vCPUs (AMD EPYC, Intel Xeon).", "r²SCAN relaxation, 128 runs (166 atoms): 95 to 694 s each on 16 vCPUs (AMD EPYC, Intel Xeon).", "HSE06 single point, 4 runs (166 atoms): 393 to 558 s each on 16 vCPUs (AMD EPYC)."]}